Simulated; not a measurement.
{"formula": "SrCaPb", "space_group": "Pnma", "property": "large polarons", "method": {"name": "r²SCAN, by Fröhlich's model and Feynman's solution of it, from the band masses, the Born charges and the vibrations at Γ", "program": "dft", "known_error": "In our tests on six simple semiconductors and halides, the electrons' coupling lay within 20% of the value that follows from measurements in five (listed by Devreese, arXiv:cond-mat/0004497) and was half of it in CuCl (whose measured phonon we took from memory), and holes, edges of d or f bands and compounds of Pb, Bi or Po weren't tested."}, "notes": ["Spin–orbit coupling is left out. Where an edge is made of the levels of Pb, other than s levels, it can change that carrier's mass severalfold, and the other values change with the mass.", "Masses are in electron masses, at the polar phonons' energy from each band edge, and α is the Fröhlich coupling. The model leaves out short-range forces, which can trap a carrier whatever its α.", "Here k is in the reciprocal vectors of the cell that is given.", "The remaining notes are on the crystal's structure and ground state.", "Without spin–orbit coupling, the gap in r²SCAN of a compound of Pb, Bi or Po can be far wider than the real one, as it is in PbTe and Bi₂Te₃.", "With spin–orbit coupling a gap in r²SCAN is usually too narrow, so it needn't be nearer the real one than the gap without."], "caution": "Some of these results are doubtful; see the notes after them.", "values": {"electron_frohlich_coupling": 0.507, "electron_polaron_binding_meV": 7.2, "electron_polaron_mass_m_e": 0.27, "hole_frohlich_coupling": 0.569, "hole_polaron_binding_meV": 8.1, "hole_polaron_mass_m_e": 0.34, "mean_longitudinal_polar_phonon_meV": 14}, "structure": {"cell": {"a": 8.515, "b": 5.21, "c": 9.663}, "sites": [["Sr", "4c", 0.0209, 0.25, 0.1819], ["Ca", "4c", 0.1487, 0.25, 0.5715], ["Pb", "4c", 0.2648, 0.25, 0.8919]], "relaxed_in": "r²SCAN", "starting_structure": "a measured one from the Crystallography Open Database"}, "ground_state": {"method": "r²SCAN", "program": "dft", "energy_above_hull_meV_per_atom": 0, "magnetic_order": "none"}, "notes_on_the_results": {"notes": ["ε∞ is 14.57 and ε₀ is 24.1, and 1/ε∞ − 1/ε₀, as a mean over directions, is 0.0271. The longitudinal polar modes that screen most lie between 12 and 21 meV.", "Electrons, at Γ: the conductivity mass is 0.24, and α uses ⟨√m⟩² = 0.36. Summed over the polar modes, α is 0.51, and with a mean phonon of 14 meV the length √(ħ/2mω) is 27.3 Å. The polaron is bound by 7.2 meV, and its mass is 0.27. With the band's anisotropy, the coupling adds to the polaron's mass, to first order, as α = 0.72 would in a round band. By direction and band, the masses run from about 0.10 to 1.2 or more, so one mass stands for them only roughly.", "Holes, at a point near k = (0, 0.05, 0): the conductivity mass is 0.29, and α uses ⟨√m⟩² = 0.45. Summed over the polar modes, α is 0.57, and with a mean phonon of 14 meV the length √(ħ/2mω) is 24.6 Å. The polaron is bound by 8.1 meV, and its mass is 0.34. With the band's anisotropy, the coupling adds to the polaron's mass, to first order, as α = 0.88 would in a round band. By direction and band, the masses run from about 0.10 to 1.7 or more, so one mass stands for them only roughly.", "Each band within 0.12 eV of an edge is calculated out to 0.4 Å⁻¹ from it, and interpolated smoothly between the calculated directions. The conductivity mass is from the carriers' mean squared speed in those bands, by Boltzmann's weights. Their kT is set to two fifths of the phonons' energy, so that a parabolic band's current would be carried at that energy.", "For the coupling and the range of masses, a band is taken as a parabola in each direction, which understates α and the polaron's mass where it flattens further out. Where it doesn't reach the phonons' energy, the parabola is fitted where it comes nearest to that, and is rough. In the coupling, a split-off band counts by its Boltzmann factor at 300 K, or is left out if it's over 0.04 eV away and flat in some direction. A polaron's mass is the conductivity mass times the factor that Feynman's whole solution gives for the ellipsoid that best fits its band.", "With so narrow a calculated gap, ε∞ and a light band's mass can be far off, and the polarons' values with them."]}, "run_times": {"this_property": ["r²SCAN DFPT Γ-point phonons, permittivity and Born charges with their ground state (12 atoms, 90 k-points, further k-points of its own for the field's response): 2.5 min on 16 vCPUs (AMD EPYC).", "r²SCAN single point with band energies, 2 runs (12 atoms, 48 k-points): 16 s (bands at 56 k-points) and 16 s (bands at 99 k-points) on 16 vCPUs (AMD EPYC).", "r²SCAN single point with band energies, 3 runs (12 atoms, 48 k-points): from 12 s (bands at 1 k-point) to 20 s (bands at 18 k-points) on 4 vCPUs (AMD EPYC), summing to 47 s.", "r²SCAN single point with band energies (12 atoms, 48 k-points, bands at 169 k-points): 79 s on 4 vCPUs (Intel Xeon).", "Together these used 56 vCPU-minutes."]}}